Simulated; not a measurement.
{"material": "amorphous Zr₇₆Si₂₄ oxynitride with 32% N", "family": "amorphous high-κ oxides", "design": {"base": "Zr", "second": "Si", "second_percent": 24, "third": null, "third_percent": 0, "fourth": null, "fourth_percent": 0, "nitrogen": 32}, "nominal_atomic_percent": {"N": 20.25, "O": 43.04, "Si": 8.81, "Zr": 27.9}, "method": "One cell of this glass, which learned potentials quenched from the melt and DFT then relaxed. One cell's values scatter about the glass's. Springs kept the hot anions from pairing. So fast a quench leaves more disorder than a real glass has, and the composition may really crystallise or unmix. VASP then calculated the cells in r²SCAN+rVV10 at one k-point, without spin. A cell counts as relaxed if no force is over 0.15 eV/Å. A learned potential proposes how the ions follow a strain or a field, and directions in which it slides are pinned. That can leave one cell's modulus a fifth too high. The moduli are Voigt's averages, an upper bound. Neighbours are counted within 1.32 times the cation's usual distance to its three nearest anions, and their means are over the cations. The mean bond length averages each kind of bond's median. The formation energy is from the elements' crystals and molecules, whose runs had their own cutoff and k-meshes, with no correction. The electrons' responses are plain r²SCAN's. The spectrum is of independent electrons on a finer mesh, with the empty bands raised by HSE06's shift. Tauc's line is fitted where α is 30,000 to 200,000 per cm, and no gap is given where it ends well below the cells' lowest transitions. The index is at 633 nm, from ε∞ in a finite field, with that spectrum's dispersion.", "check_against_measurements": {"summary": "Against measurements on dense films and bulk glasses of oxides and oxynitrides, this method's mean error, and its root-mean-square error in a change, were: density 1% low and 5% (45 cases); Young's modulus 18% low and 21% (29 cases); index 1% high and 3% (34 cases); dielectric constant κ 3% low and 37% (76 cases); Tauc gap 13% low and 23% (31 cases, and 1 with no value). Over amorphous materials of all sorts, they were 1% high and 2% for 50 bond lengths, and 1% high and 13% for 53 coordination numbers. No formation energy or thermal conductivity was compared.", "properties": {"density": {"bar": "met", "least_change_taken_as_resolved": "12%"}, "Young's modulus": {"bar": "missed, with an error in a change of 21% (23% among films), against a bar of 11% and 64% for predicting no change", "least_change_taken_as_resolved": "26%"}, "refractive index": {"bar": "missed, with an error in a change of 4.1% among films, against a bar of 3.5% and 19% for predicting no change", "least_change_taken_as_resolved": "7%"}, "dielectric constant κ": {"bar": "missed, with an error in a change of 37% (45% among films), against a bar of 15% and 90% for predicting no change", "least_change_taken_as_resolved": "57%"}, "Tauc gap": {"bar": "missed, with an error in a change of 23%, against a bar of 9% and 39% for predicting no change", "least_change_taken_as_resolved": "26%"}, "mean bond length": {"bar": "missed, with an error in a change of 2.7% among films, against a bar of 2% and 22% for predicting no change", "least_change_taken_as_resolved": "4%"}, "mean coordination number": {"bar": "missed, with an error in a change of 13% (15% among films), against a bar of 10% and 69% for predicting no change", "least_change_taken_as_resolved": "17%"}}}, "known_limit": "In the comparison with measurements, five of nine films with much La or Zr had a calculated κ of 1.6 to 1.8 times the measured one, though two of LaLuO₃ had a third too little. So a rise in κ that comes from adding either may not be real.", "atoms_in_the_cell": {"N": 20, "O": 44, "Si": 9, "Zr": 28}, "density_g_per_cm3": 5.116, "youngs_modulus_gpa": 124.801, "mean_coordination": 5.784, "mean_bond_length_angstrom": 2.081, "formation_energy_ev_per_atom": -2.835, "static_dielectric_constant": 25.868, "refractive_index": 2.32, "tauc_gap_ev": 3.774, "bulk_modulus_gpa": 122.902, "shear_modulus_gpa": 46.891, "electronic_dielectric_constant": 5.115, "hse06_gap_between_levels_at_gamma_ev": 3.682, "failures": [], "structure_from_the_learned_potential": {"cubic_cell_side_angstrom": 10.692, "positions_angstrom": {"N": [[10.228, 9.485, 3.963], [6.773, 0.059, 5.16], [2.252, 0.74, 7.469], [4.619, 6.674, 8.765], [8.377, 2.766, 5.898], [4.103, 4.11, 9.202], [6.462, 4.056, 1.89], [8.989, 6.934, 3.521], [9.169, 4.094, 3.721], [3.718, 4.963, 1.185], [9.407, 8.171, 10.555], [1.682, 7.67, 10.251], [1.441, 0.806, 3.429], [6.307, 4.656, 7.467], [10.24, 10.51, 1.568], [8.651, 0.792, 7.783], [4.43, 3.871, 3.874], [9.067, 1.2, 3.789], [2.514, 9.73, 1.459], [9.949, 2.357, 0.16]], "O": [[0.988, 7.992, 5.872], [8.454, 0.016, 10.314], [1.272, 4.869, 0.319], [2.969, 7.546, 4.042], [10.685, 8.486, 8.288], [3.834, 5.569, 5.595], [7.598, 7.315, 8.54], [1.419, 2.761, 9.013], [7.507, 9.319, 2.554], [9.104, 6.004, 6.378], [4.079, 7.742, 0.568], [0.602, 7.469, 2.395], [2.372, 2.57, 1.077], [6.719, 5.294, 4.895], [0.148, 0.168, 9.49], [1.832, 5.63, 8.151], [7.252, 7.097, 1.251], [8.519, 4.285, 9.603], [10.213, 6.103, 9.416], [5.824, 1.966, 7.104], [0.608, 5.628, 4.985], [8.605, 8.862, 6.476], [0.709, 2.606, 5.863], [4.743, 10.17, 6.777], [6.736, 2.443, 3.938], [3.275, 3.074, 6.654], [3.197, 8.071, 6.947], [5.431, 6.782, 3.155], [6.52, 9.691, 9.016], [4.405, 1.424, 5.055], [6.812, 2.538, 9.892], [4.953, 9.553, 3.39], [7.365, 1.418, 1.439], [5.53, 10.193, 1.075], [0.145, 10.633, 6.418], [5.78, 7.836, 6.318], [4.886, 1.833, 2.23], [4.459, 1.562, 10.139], [2.612, 9.91, 5.155], [9.91, 3.404, 7.822], [6.251, 5.176, 10.193], [1.742, 4.625, 2.859], [9.092, 5.161, 1.284], [3.417, 9.461, 9.364]], "Si": [[8.382, 2.685, 4.221], [5.528, 0.717, 6.053], [2.848, 8.788, 0.09], [2.253, 4.142, 1.386], [10.419, 0.372, 3.165], [5.39, 5.182, 8.789], [5.591, 3.123, 2.978], [0.105, 7.621, 9.7], [9.95, 0.638, 0.108]], "Zr": [[8.19, 6.311, 10.209], [2.956, 0.906, 1.998], [8.163, 3.224, 0.719], [7.37, 5.691, 3.023], [4.964, 8.585, 8.236], [8.651, 9.351, 8.695], [8.76, 0.162, 5.746], [9.321, 8.558, 1.988], [3.27, 2.231, 8.559], [7.127, 6.339, 6.609], [7.811, 2.756, 7.869], [10.053, 4.144, 5.833], [2.155, 6.307, 6.357], [5.031, 3.498, 0.248], [4.373, 8.722, 5.127], [0.155, 1.452, 7.846], [6.426, 0.557, 10.385], [10.628, 4.049, 9.683], [2.317, 1.375, 5.484], [10.491, 5.557, 2.849], [9.808, 7.739, 5.276], [1.607, 9.02, 3.355], [3.716, 5.669, 3.33], [1.671, 9.445, 7.274], [4.964, 3.761, 5.865], [2.996, 6.011, 9.918], [5.674, 8.288, 1.769], [6.591, 0.313, 3.058]]}}, "structure_relaxed_by_dft": {"cubic_cell_side_angstrom": 10.716, "positions_angstrom": {"N": [[10.251, 9.486, 3.951], [6.778, 0.045, 5.174], [2.244, 0.747, 7.487], [4.622, 6.692, 8.783], [8.404, 2.771, 5.909], [4.12, 4.124, 9.232], [6.506, 4.063, 1.881], [9.011, 6.941, 3.511], [9.216, 4.094, 3.741], [3.728, 4.977, 1.203], [9.431, 8.194, 10.564], [1.682, 7.668, 10.296], [1.437, 0.796, 3.431], [6.318, 4.676, 7.481], [10.24, 10.538, 1.565], [8.658, 0.788, 7.807], [4.51, 3.911, 3.895], [9.086, 1.187, 3.8], [2.511, 9.739, 1.479], [9.963, 2.355, 0.117]], "O": [[0.994, 8.027, 5.846], [8.468, 0.008, 10.32], [1.27, 4.853, 0.338], [3.005, 7.564, 4.079], [0.016, 8.496, 8.293], [3.797, 5.549, 5.607], [7.615, 7.335, 8.566], [1.414, 2.771, 9.032], [7.511, 9.342, 2.542], [9.119, 6.027, 6.391], [4.083, 7.764, 0.555], [0.613, 7.472, 2.414], [2.419, 2.566, 1.098], [6.749, 5.346, 4.91], [0.15, 0.16, 9.511], [1.823, 5.637, 8.181], [7.275, 7.13, 1.247], [8.547, 4.299, 9.615], [10.234, 6.119, 9.441], [5.858, 1.977, 7.112], [0.598, 5.653, 5.004], [8.635, 8.883, 6.493], [0.724, 2.624, 5.883], [4.745, 10.212, 6.812], [6.783, 2.44, 3.922], [3.295, 3.054, 6.68], [3.202, 8.09, 6.968], [5.442, 6.792, 3.138], [6.527, 9.709, 9.036], [4.421, 1.426, 5.058], [6.835, 2.54, 9.905], [4.954, 9.583, 3.384], [7.384, 1.411, 1.424], [5.528, 10.219, 1.068], [0.131, 10.67, 6.432], [5.776, 7.866, 6.34], [4.91, 1.848, 2.242], [4.479, 1.571, 10.152], [2.618, 9.945, 5.183], [9.925, 3.399, 7.831], [6.273, 5.189, 10.212], [1.749, 4.623, 2.878], [9.125, 5.163, 1.271], [3.396, 9.48, 9.387]], "Si": [[8.424, 2.684, 4.236], [5.542, 0.726, 6.071], [2.836, 8.811, 0.099], [2.267, 4.14, 1.403], [10.436, 0.357, 3.17], [5.401, 5.203, 8.808], [5.635, 3.135, 2.982], [0.111, 7.641, 9.714], [9.96, 0.635, 0.102]], "Zr": [[8.203, 6.315, 10.234], [2.974, 0.889, 2.051], [8.183, 3.224, 0.7], [7.365, 5.726, 3.022], [4.955, 8.618, 8.262], [8.649, 9.351, 8.709], [8.773, 0.179, 5.774], [9.323, 8.588, 1.976], [3.267, 2.231, 8.586], [7.143, 6.373, 6.624], [7.832, 2.769, 7.891], [10.087, 4.159, 5.85], [2.149, 6.334, 6.387], [5.033, 3.509, 0.254], [4.39, 8.783, 5.147], [0.153, 1.452, 7.889], [6.44, 0.557, 10.403], [10.661, 4.08, 9.686], [2.322, 1.392, 5.511], [10.513, 5.554, 2.839], [9.829, 7.75, 5.282], [1.603, 9.009, 3.381], [3.718, 5.683, 3.356], [1.672, 9.472, 7.27], [4.973, 3.785, 5.895], [3.016, 6.033, 9.965], [5.671, 8.317, 1.759], [6.605, 0.315, 3.063]]}}, "run_times": ["melt and quench on the learned potential PET-MAD-S 1.6 (with VASP's single points, to correct its pressure), 6 runs (98 to 101 atoms): 4,894 to 10,970 s each on 4 vCPUs (AMD EPYC).", "r²SCAN+rVV10 relaxation in VASP, 6 runs (98 to 101 atoms): 255 to 464 s each on 16 vCPUs (AMD EPYC, Intel Xeon).", "r²SCAN response to a field in VASP, 4 runs (98 to 101 atoms): 833 to 2,419 s each on 16 vCPUs (AMD EPYC, Intel Xeon).", "r²SCAN+rVV10 force constants in VASP, 4 runs (98 to 101 atoms): 393 to 605 s each on 16 vCPUs (AMD EPYC, Intel Xeon).", "r²SCAN+rVV10 elastic constants in VASP, 6 runs (98 to 101 atoms): 574 to 1,103 s each on 16 vCPUs (AMD EPYC, Intel Xeon).", "HSE06 levels in VASP, 4 runs (98 to 101 atoms): 138 to 296 s each on 16 vCPUs (AMD EPYC, Intel Xeon).", "r²SCAN optical spectrum in VASP, 4 runs (98 to 101 atoms): 510 to 887 s each on 16 vCPUs (AMD EPYC, Intel Xeon)."]}